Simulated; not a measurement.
{"formula": "Mg2ZrNi", "space_group": "P4mm", "property": "optical response and colour of a metal", "method": {"name": "r²SCAN", "program": "dft", "known_error": "In our tests on 21 metals, its reflectance near 633 nm missed the measured one by 4 percentage points in the median, but by 19 to 28 in copper, TiN and AuAl₂, and in an earlier test by 38 in VN."}, "notes": ["The spectrum is that of independent particles, without local fields or spin–orbit coupling. The free electrons' damping isn't calculated, but taken as 0.1 eV. The transitions between bands are smeared by 0.1 eV, and their lifetimes, which would smooth peaks and dips, are left out.", "A reflectance is a flat surface's at normal incidence, and the colour is that of its mirror reflection in daylight. They and ε are means over polarisations. The film is free-standing and has that mean ε, and the sunlight is AM1.5G. The sphere is far smaller than the wavelength, and a value for a range is a mean over photon energy. The dip is the lowest clear local minimum from 390 to 750 nm, and its place is only rough.", "These are the figures of the magnetic order that is given, and can change much with that order. The plasma energy and colour can be far off if the moments are false.", "The lowest plasmon is taken as the first energy at which ε₁ rises through zero with an ε₂ under 2, or under 5 if that zero is sharp. The strongest peak of energy loss can lie far higher. Over 8 eV ε₁ often grazes zero, so the plasmon can be many eV wide, and another zero could have counted. Its energy hasn't been tested against measurement."], "caution": "The crystal's structure or ground state is in some doubt; see the notes after the results.", "structure": {"cell": {"a": 3.108, "c": 7.824}, "sites": [["Mg", "1a", 0, 0, 0], ["Mg", "1b", 0.5, 0.5, 0.2941], ["Zr", "1a", 0, 0, 0.6006], ["Ni", "1b", 0.5, 0.5, 0.7961]], "relaxed_in": "r²SCAN", "starting_structure": "a calculated one from the Alexandria database"}, "values": {"unscreened_plasma_energy_of_free_electrons_eV": 4.74, "least_unscreened_plasma_energy_over_polarisations_eV": 4.08, "polarisation_of_plasmon_and_onset": "across c", "lowest_plasmon_eV": 13.06, "interband_onset_eV": null, "reflectance_percent": {"450 nm": 54, "550 nm": 47, "633 nm": 48, "650 nm": 48}, "permittivity_at_633_nm": {"ε1": 1.2, "ε2": 15}, "dip_in_reflectance": {"wavelength_nm": 580, "reflectance_percent": 46}, "interband_ε2": {"0.5 eV": 50, "0.75 eV": 34, "1 eV": 41, "1.25 eV": 21, "1.5 eV": 16, "2 eV": 15, "3 eV": 17, "5 eV": 5.7}, "colour_CIELAB": {"L*": 75, "a*": 0, "b*": -6, "C*": 6}, "sunlight_absorbed_by_an_opaque_piece_percent": 41, "daylight_through_a_10_nm_film_percent": 26, "width_of_hyperbolic_range_eV": 0.0, "absorption_of_a_small_sphere_in_water_um2_per_um3": {"400 to 700 nm": 14, "700 to 1350 nm": 6.6}, "mean_interband_ε2_from_800_to_2500_nm": 31}, "ground_state": {"method": "r²SCAN", "program": "dft", "energy_above_hull_meV_per_atom": 109, "magnetic_order": "ferromagnetic", "kind_of_order_is_decided_in_this_method": false}, "notes_on_the_results": {"notes": ["The free electrons' plasma energy is 4.74 eV (5.0 across c and 4.1 along c). The plasmon is given for light polarised across c, where the crystal conducts best. That polarisation's ε₁ first rises through zero at 1.84 eV, but with an ε₂ of 13 that is too damped to count as a plasmon. The lowest zero that is sharp, or has little loss, is the plasmon at 13.06 eV.", "Up to 8 eV, the mean ε₂ of the transitions between bands has local peaks of 51 at 0.5 eV and 21 at 2.5 eV. For light polarised across c, the ε₂ of the transitions between bands is already over 1 at 0.3 eV, the lowest energy that is looked at, so no onset is given. A clear window, in which it stays under 1 just above the plasmon, is looked for only where the plasmon lies under 5 eV.", "At 633 nm, depending on the polarisation, it reflects 44% across c and 54% along c, a contrast of 9 points by the unrounded values.", "The absorption of a small sphere of it in water has no strong, clear peak between 0.5 and 5 eV, but rises to 85 μm² per μm³ by 5 eV. The sphere's plasmon needs ε₁ near −3.5 and a small ε₂.", "From 1.44 eV to 1.83 eV, ε₁ is negative for one polarisation and positive for another, and that is the widest of several such stretches. But to count as hyperbolic it has to be larger in size than ε₂ in both, and no such range is 0.05 eV wide. Within that stretch it comes nearest at 1.60 eV, where ε is −5.0 + 14i across c and 3.1 + 22i along c.", "The remaining notes are on the crystal's structure and ground state.", "The magnetic order is undecided, since the lowest states are too close to rank with confidence. DFT often gives a metal weak moments that the real one lacks, so this one's may not be real."]}, "run_times": {"this_property": ["r²SCAN single point with independent-particle optics (4 atoms, 2,700 k-points, 1,350-point k-mesh for the optics, 59 bands, k·p interpolation between the k-points, spin-polarised): 1.8 min on 4 vCPUs (AMD EPYC)."]}}